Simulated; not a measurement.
{"series": "dissociative adsorption, as the face changes (reaction: GeH₃C₄H₉(g) → GeH₂C₄H₉* + H*; crystal: Ge; cover of the other sites: H)", "what_changes": "the face", "about": "These values are gathered from the members' own records, and the series may have further members that aren't given here. A pair of members is compared in the methods that have both. The methods disagree on it if two put it in opposite orders, each by more than any stated margin, and it's otherwise too close to tell if one is within that margin. Signs are counted likewise. A percentage is null where the mean size is within the margin. Agreement between methods doesn't show that they're right.", "quantities": [{"quantity": "the barrier from the lowest earlier minimum on the surface to the saddle, in eV", "methods_and_checks": ["Plane-wave PAW DFT on slabs in the DFT code, with no zero-point terms. A learned potential proposed the structures, r²SCAN+rVV10 converged them, and any other method is a single point on those. This sort of step missed our check against measurements. Against 3 measured activation energies of hydrides' and HCl's sticking on Si(001) and Ge(001), with zero-point terms added and the lowest of our mechanisms for each, r²SCAN+rVV10 was off by 0.33 eV on average (98% of their mean size), and too low in each. On the same structures the error was 0.26 eV (77%) in HSE06-D3(BJ), 0.21 eV (62%) in rev-vdW-DF2, 0.19 eV (57%) in RPBE. An apparent activation energy of sticking is only a rough measure of the saddle's energy from the gas. RPBE has no dispersion term, so can put a state that dispersion binds, as it does a large adsorbed molecule, far too high. The methods' agreement is therefore also counted without it. A value “on a cluster” is a hybrid's on the slab, corrected to the named method on a cluster that is cut from it, and so isn't independent of that hybrid's."], "members": [{"member": "(001)-2×1, at the two atoms of one dimer (bare Ge and bare Ge)", "r²SCAN+rVV10": 0.48, "HSE06-D3(BJ)": 0.51, "rev-vdW-DF2": 0.55, "RPBE": 0.58, "ωB97M-V on a cluster": 0.65}, {"member": "(110), at two bonded surface atoms (bare Ge and bare Ge)", "r²SCAN+rVV10": 0.69, "HSE06-D3(BJ)": 0.72, "rev-vdW-DF2": 0.78, "RPBE": 0.87, "ωB97M-V on a cluster": 0.83}], "agreement": {"margin": 0.03, "all methods but RPBE and ωB97M-V on a cluster": {"on_each_member's_sign": {"agree": 2, "disagree": 0}, "on_each_pair's_order": {"agree": 1, "disagree": 0}}, "all methods": {"on_each_member's_sign": {"agree": 2, "disagree": 0}, "on_each_pair's_order": {"agree": 1, "disagree": 0}}, "HSE06-D3(BJ) against r²SCAN+rVV10": {"on_each_member's_sign": {"agree": 2, "disagree": 0}, "on_each_pair's_order": {"agree": 1, "disagree": 0}, "mean_difference": 0.03, "mean_absolute_difference_as_percent_of_the_mean_size": 5.1, "mean_absolute_difference_in_changes_between_members_as_percent_of_their_mean_size": 0.0}, "rev-vdW-DF2 against r²SCAN+rVV10": {"on_each_member's_sign": {"agree": 2, "disagree": 0}, "on_each_pair's_order": {"agree": 1, "disagree": 0}, "mean_difference": 0.08, "mean_absolute_difference_as_percent_of_the_mean_size": 13.7, "mean_absolute_difference_in_changes_between_members_as_percent_of_their_mean_size": 9.5}, "RPBE against r²SCAN+rVV10": {"on_each_member's_sign": {"agree": 2, "disagree": 0}, "on_each_pair's_order": {"agree": 1, "disagree": 0}, "mean_difference": 0.14, "mean_absolute_difference_as_percent_of_the_mean_size": 23.9, "mean_absolute_difference_in_changes_between_members_as_percent_of_their_mean_size": 38.1}, "ωB97M-V on a cluster against r²SCAN+rVV10": {"on_each_member's_sign": {"agree": 2, "disagree": 0}, "on_each_pair's_order": {"agree": 1, "disagree": 0}, "mean_difference": 0.155, "mean_absolute_difference_as_percent_of_the_mean_size": 26.5, "mean_absolute_difference_in_changes_between_members_as_percent_of_their_mean_size": 14.3}}}, {"quantity": "the largest rise on the whole way from the reactants to the products, any desorption included, in eV", "methods_and_checks": ["Plane-wave PAW DFT on slabs in the DFT code, with no zero-point terms. A learned potential proposed the structures, r²SCAN+rVV10 converged them, and any other method is a single point on those. This sort of step missed our check against measurements. Against 3 measured activation energies of hydrides' and HCl's sticking on Si(001) and Ge(001), with zero-point terms added and the lowest of our mechanisms for each, r²SCAN+rVV10 was off by 0.33 eV on average (98% of their mean size), and too low in each. On the same structures the error was 0.26 eV (77%) in HSE06-D3(BJ), 0.21 eV (62%) in rev-vdW-DF2, 0.19 eV (57%) in RPBE. An apparent activation energy of sticking is only a rough measure of the saddle's energy from the gas. RPBE has no dispersion term, so can put a state that dispersion binds, as it does a large adsorbed molecule, far too high. The methods' agreement is therefore also counted without it. A value “on a cluster” is a hybrid's on the slab, corrected to the named method on a cluster that is cut from it, and so isn't independent of that hybrid's."], "members": [{"member": "(001)-2×1, at the two atoms of one dimer (bare Ge and bare Ge)", "r²SCAN+rVV10": 0.48, "HSE06-D3(BJ)": 0.51, "rev-vdW-DF2": 0.55, "RPBE": 0.65, "ωB97M-V on a cluster": 0.65}, {"member": "(110), at two bonded surface atoms (bare Ge and bare Ge)", "r²SCAN+rVV10": 0.69, "HSE06-D3(BJ)": 0.72, "rev-vdW-DF2": 0.78, "RPBE": 1.12, "ωB97M-V on a cluster": 0.83}], "agreement": {"margin": 0.03, "all methods but RPBE and ωB97M-V on a cluster": {"on_each_member's_sign": {"agree": 2, "disagree": 0}, "on_each_pair's_order": {"agree": 1, "disagree": 0}}, "all methods": {"on_each_member's_sign": {"agree": 2, "disagree": 0}, "on_each_pair's_order": {"agree": 1, "disagree": 0}}, "HSE06-D3(BJ) against r²SCAN+rVV10": {"on_each_member's_sign": {"agree": 2, "disagree": 0}, "on_each_pair's_order": {"agree": 1, "disagree": 0}, "mean_difference": 0.03, "mean_absolute_difference_as_percent_of_the_mean_size": 5.1, "mean_absolute_difference_in_changes_between_members_as_percent_of_their_mean_size": 0.0}, "rev-vdW-DF2 against r²SCAN+rVV10": {"on_each_member's_sign": {"agree": 2, "disagree": 0}, "on_each_pair's_order": {"agree": 1, "disagree": 0}, "mean_difference": 0.08, "mean_absolute_difference_as_percent_of_the_mean_size": 13.7, "mean_absolute_difference_in_changes_between_members_as_percent_of_their_mean_size": 9.5}, "RPBE against r²SCAN+rVV10": {"on_each_member's_sign": {"agree": 2, "disagree": 0}, "on_each_pair's_order": {"agree": 1, "disagree": 0}, "mean_difference": 0.3, "mean_absolute_difference_as_percent_of_the_mean_size": 51.3, "mean_absolute_difference_in_changes_between_members_as_percent_of_their_mean_size": 123.8}, "ωB97M-V on a cluster against r²SCAN+rVV10": {"on_each_member's_sign": {"agree": 2, "disagree": 0}, "on_each_pair's_order": {"agree": 1, "disagree": 0}, "mean_difference": 0.155, "mean_absolute_difference_as_percent_of_the_mean_size": 26.5, "mean_absolute_difference_in_changes_between_members_as_percent_of_their_mean_size": 14.3}}}, {"quantity": "the saddle's energy from the gas, in eV", "methods_and_checks": ["Plane-wave PAW DFT on slabs in the DFT code, with no zero-point terms. A learned potential proposed the structures, r²SCAN+rVV10 converged them, and any other method is a single point on those. This sort of step missed our check against measurements. Against 3 measured activation energies of hydrides' and HCl's sticking on Si(001) and Ge(001), with zero-point terms added and the lowest of our mechanisms for each, r²SCAN+rVV10 was off by 0.33 eV on average (98% of their mean size), and too low in each. On the same structures the error was 0.26 eV (77%) in HSE06-D3(BJ), 0.21 eV (62%) in rev-vdW-DF2, 0.19 eV (57%) in RPBE. An apparent activation energy of sticking is only a rough measure of the saddle's energy from the gas. RPBE has no dispersion term, so can put a state that dispersion binds, as it does a large adsorbed molecule, far too high. The methods' agreement is therefore also counted without it. A value “on a cluster” is a hybrid's on the slab, corrected to the named method on a cluster that is cut from it, and so isn't independent of that hybrid's."], "members": [{"member": "(001)-2×1, at the two atoms of one dimer (bare Ge and bare Ge)", "r²SCAN+rVV10": -0.12, "HSE06-D3(BJ)": -0.23, "rev-vdW-DF2": 0.0, "RPBE": 0.65, "ωB97M-V on a cluster": -0.01}, {"member": "(110), at two bonded surface atoms (bare Ge and bare Ge)", "r²SCAN+rVV10": 0.1, "HSE06-D3(BJ)": -0.04, "rev-vdW-DF2": 0.27, "RPBE": 1.12, "ωB97M-V on a cluster": 0.14}], "agreement": {"margin": 0.03, "all methods but RPBE and ωB97M-V on a cluster": {"on_each_member's_sign": {"agree": 0, "disagree": 1, "too_close_to_tell": 1}, "on_each_pair's_order": {"agree": 1, "disagree": 0}}, "all methods": {"on_each_member's_sign": {"agree": 0, "disagree": 2}, "on_each_pair's_order": {"agree": 1, "disagree": 0}}, "HSE06-D3(BJ) against r²SCAN+rVV10": {"on_each_member's_sign": {"agree": 1, "disagree": 1}, "on_each_pair's_order": {"agree": 1, "disagree": 0}, "mean_difference": -0.125, "mean_absolute_difference_as_percent_of_the_mean_size": 113.6, "mean_absolute_difference_in_changes_between_members_as_percent_of_their_mean_size": 13.6}, "rev-vdW-DF2 against r²SCAN+rVV10": {"on_each_member's_sign": {"agree": 1, "disagree": 0, "too_close_to_tell": 1}, "on_each_pair's_order": {"agree": 1, "disagree": 0}, "mean_difference": 0.145, "mean_absolute_difference_as_percent_of_the_mean_size": 131.8, "mean_absolute_difference_in_changes_between_members_as_percent_of_their_mean_size": 22.7}, "RPBE against r²SCAN+rVV10": {"on_each_member's_sign": {"agree": 1, "disagree": 1}, "on_each_pair's_order": {"agree": 1, "disagree": 0}, "mean_difference": 0.895, "mean_absolute_difference_as_percent_of_the_mean_size": 813.6, "mean_absolute_difference_in_changes_between_members_as_percent_of_their_mean_size": 113.6}, "ωB97M-V on a cluster against r²SCAN+rVV10": {"on_each_member's_sign": {"agree": 1, "disagree": 0, "too_close_to_tell": 1}, "on_each_pair's_order": {"agree": 1, "disagree": 0}, "mean_difference": 0.075, "mean_absolute_difference_as_percent_of_the_mean_size": 68.2, "mean_absolute_difference_in_changes_between_members_as_percent_of_their_mean_size": 31.8}}}, {"quantity": "the adsorption energy, in eV", "methods_and_checks": ["Plane-wave PAW DFT on slabs in the DFT code, with no zero-point terms. A learned potential proposed the structures, r²SCAN+rVV10 converged them, and any other method is a single point on those. This sort of step missed our check against measurements. Against 3 measured activation energies of hydrides' and HCl's sticking on Si(001) and Ge(001), with zero-point terms added and the lowest of our mechanisms for each, r²SCAN+rVV10 was off by 0.33 eV on average (98% of their mean size), and too low in each. On the same structures the error was 0.26 eV (77%) in HSE06-D3(BJ), 0.21 eV (62%) in rev-vdW-DF2, 0.19 eV (57%) in RPBE. An apparent activation energy of sticking is only a rough measure of the saddle's energy from the gas. RPBE has no dispersion term, so can put a state that dispersion binds, as it does a large adsorbed molecule, far too high. The methods' agreement is therefore also counted without it. A value “on a cluster” is a hybrid's on the slab, corrected to the named method on a cluster that is cut from it, and so isn't independent of that hybrid's."], "members": [{"member": "(001)-2×1, at the two atoms of one dimer (bare Ge and bare Ge)", "r²SCAN+rVV10": -0.61, "HSE06-D3(BJ)": -0.73, "rev-vdW-DF2": -0.55, "RPBE": 0.07, "ωB97M-V on a cluster": -0.67}, {"member": "(110), at two bonded surface atoms (bare Ge and bare Ge)", "r²SCAN+rVV10": -0.6, "HSE06-D3(BJ)": -0.76, "rev-vdW-DF2": -0.52, "RPBE": 0.25, "ωB97M-V on a cluster": -0.69}], "agreement": {"margin": 0.03, "all methods but RPBE and ωB97M-V on a cluster": {"on_each_member's_sign": {"agree": 2, "disagree": 0}, "on_each_pair's_order": {"agree": 0, "disagree": 0, "too_close_to_tell": 1}}, "all methods": {"on_each_member's_sign": {"agree": 0, "disagree": 2}, "on_each_pair's_order": {"agree": 0, "disagree": 0, "too_close_to_tell": 1}}, "HSE06-D3(BJ) against r²SCAN+rVV10": {"on_each_member's_sign": {"agree": 2, "disagree": 0}, "on_each_pair's_order": {"agree": 0, "disagree": 0, "too_close_to_tell": 1}, "mean_difference": -0.14, "mean_absolute_difference_as_percent_of_the_mean_size": 23.1, "mean_absolute_difference_in_changes_between_members_as_percent_of_their_mean_size": null}, "rev-vdW-DF2 against r²SCAN+rVV10": {"on_each_member's_sign": {"agree": 2, "disagree": 0}, "on_each_pair's_order": {"agree": 0, "disagree": 0, "too_close_to_tell": 1}, "mean_difference": 0.07, "mean_absolute_difference_as_percent_of_the_mean_size": 11.6, "mean_absolute_difference_in_changes_between_members_as_percent_of_their_mean_size": null}, "RPBE against r²SCAN+rVV10": {"on_each_member's_sign": {"agree": 0, "disagree": 2}, "on_each_pair's_order": {"agree": 0, "disagree": 0, "too_close_to_tell": 1}, "mean_difference": 0.765, "mean_absolute_difference_as_percent_of_the_mean_size": 126.4, "mean_absolute_difference_in_changes_between_members_as_percent_of_their_mean_size": null}, "ωB97M-V on a cluster against r²SCAN+rVV10": {"on_each_member's_sign": {"agree": 2, "disagree": 0}, "on_each_pair's_order": {"agree": 0, "disagree": 0, "too_close_to_tell": 1}, "mean_difference": -0.075, "mean_absolute_difference_as_percent_of_the_mean_size": 12.4, "mean_absolute_difference_in_changes_between_members_as_percent_of_their_mean_size": null}}}, {"quantity": "the reaction energy, in eV", "methods_and_checks": ["Plane-wave PAW DFT on slabs in the DFT code, with no zero-point terms. A learned potential proposed the structures, r²SCAN+rVV10 converged them, and any other method is a single point on those. This sort of step missed our check against measurements. Against 3 measured activation energies of hydrides' and HCl's sticking on Si(001) and Ge(001), with zero-point terms added and the lowest of our mechanisms for each, r²SCAN+rVV10 was off by 0.33 eV on average (98% of their mean size), and too low in each. On the same structures the error was 0.26 eV (77%) in HSE06-D3(BJ), 0.21 eV (62%) in rev-vdW-DF2, 0.19 eV (57%) in RPBE. An apparent activation energy of sticking is only a rough measure of the saddle's energy from the gas. RPBE has no dispersion term, so can put a state that dispersion binds, as it does a large adsorbed molecule, far too high. The methods' agreement is therefore also counted without it. A value “on a cluster” is a hybrid's on the slab, corrected to the named method on a cluster that is cut from it, and so isn't independent of that hybrid's."], "members": [{"member": "(001)-2×1, at the two atoms of one dimer (bare Ge and bare Ge)", "r²SCAN+rVV10": -2.06, "HSE06-D3(BJ)": -2.21, "rev-vdW-DF2": -1.67, "RPBE": -0.96}, {"member": "(110), at two bonded surface atoms (bare Ge and bare Ge)", "r²SCAN+rVV10": -1.97, "HSE06-D3(BJ)": -2.15, "rev-vdW-DF2": -1.56, "RPBE": -0.78}], "agreement": {"margin": 0.03, "all methods but RPBE": {"on_each_member's_sign": {"agree": 2, "disagree": 0}, "on_each_pair's_order": {"agree": 1, "disagree": 0}}, "all methods": {"on_each_member's_sign": {"agree": 2, "disagree": 0}, "on_each_pair's_order": {"agree": 1, "disagree": 0}}, "HSE06-D3(BJ) against r²SCAN+rVV10": {"on_each_member's_sign": {"agree": 2, "disagree": 0}, "on_each_pair's_order": {"agree": 1, "disagree": 0}, "mean_difference": -0.165, "mean_absolute_difference_as_percent_of_the_mean_size": 8.2, "mean_absolute_difference_in_changes_between_members_as_percent_of_their_mean_size": 33.3}, "rev-vdW-DF2 against r²SCAN+rVV10": {"on_each_member's_sign": {"agree": 2, "disagree": 0}, "on_each_pair's_order": {"agree": 1, "disagree": 0}, "mean_difference": 0.4, "mean_absolute_difference_as_percent_of_the_mean_size": 19.9, "mean_absolute_difference_in_changes_between_members_as_percent_of_their_mean_size": 22.2}, "RPBE against r²SCAN+rVV10": {"on_each_member's_sign": {"agree": 2, "disagree": 0}, "on_each_pair's_order": {"agree": 1, "disagree": 0}, "mean_difference": 1.15, "mean_absolute_difference_as_percent_of_the_mean_size": 56.8, "mean_absolute_difference_in_changes_between_members_as_percent_of_their_mean_size": 100.0}}}]}